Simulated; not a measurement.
{"formula": "MoCoB", "space_group": "Pnma", "property": "Seebeck coefficient against doping and temperature", "of": {"carriers": "holes"}, "method": {"name": "Boltzmann equation at a constant relaxation time, on HSE06's bands with spin–orbit coupling, as our own script fitted them to its levels and r²SCAN's", "program": "The DFT code and BoltzTraP2 26.3.1", "known_error": "In our tests on five undoped semimetals at 300 K, it had the wrong sign in two, and missed the measured coefficients by 8 to 79 μV/K, while it gave another, Fe₂VAl, a false gap of about 1 eV. In later tests with the DFT code on ScAs and WSi₂, whose bands overlap by over 1 eV, it had the right signs, and missed their small coefficients by up to 7 μV/K. Our only test on a doped crystal whose bands overlap by over 0.1 eV in r²SCAN was Cu₃SbSe₄, which is really a semiconductor, and there it missed measured coefficients by up to 370 μV/K."}, "notes": ["Each mass is that of one parabolic band with as many holes and the same conductivity or Seebeck coefficient. Those are of the holes alone, and count the undoped crystal's own among them.", "The values without an axis are for grains of all orientations side by side.", "While one sign of carrier conducts, the coefficient depends on how the relaxation time changes with energy, and not on its length. The second set of values has scattering in proportion to the density of states, which in doped crystals missed measurements by more, nearly always falling short, and sometimes had the wrong sign. Among undoped semimetals it had the measured sign in CoSi, NbP, NbAs, TaAs and ScAs, but on r²SCAN's bands not in Fe₂VAl.", "Doping only moves the Fermi level in the static crystal's bands, which is crude at 10²¹ per cm³. Phonon drag and polarons are left out, and whether the crystal can be so doped or so heated isn't calculated.", "The remaining notes are on the crystal's structure and ground state.", "r²SCAN puts the magnetic metals Cr, Fe and Co too low in energy beside many of their compounds, so one that has been made can seem unstable, most of all where that element is among its competing phases."], "caution": "Some of these results are doubtful; see the notes after them.", "values": {"net_doping_per_cm3": [1e+18, 1e+19, 1e+20, 1e+21], "seebeck_coefficient_microvolt_per_K": {"300 K": [1, 1, 3, 14], "600 K": [5, 5, 7, 19], "900 K": [8, 8, 9, 20]}, "seebeck_coefficient_with_scattering_by_density_of_states_microvolt_per_K": {"300 K": [-5, -5, -7, -19], "600 K": [-11, -11, -12, -19], "900 K": [-15, -15, -15, -19]}, "seebeck_coefficient_by_axis_microvolt_per_K": {"a": {"300 K": [-12, -12, -10, 13], "600 K": [-15, -15, -13, 13], "900 K": [-15, -15, -13, 6]}, "b": {"300 K": [2, 2, 3, 11], "600 K": [5, 5, 6, 16], "900 K": [7, 7, 8, 18]}, "c": {"300 K": [10, 10, 11, 17], "600 K": [24, 24, 24, 28], "900 K": [33, 33, 33, 36]}}, "conductivity_over_relaxation_time_1e18_per_ohm_m_s": {"300 K": [100, 100, 100, 110], "600 K": [110, 110, 110, 120], "900 K": [120, 120, 120, 120]}, "conductivity_over_relaxation_time_by_axis_1e18_per_ohm_m_s": {"a": {"300 K": [77, 77, 76, 77], "600 K": [89, 89, 89, 88], "900 K": [100, 100, 100, 100]}, "b": {"300 K": [130, 130, 130, 140], "600 K": [140, 140, 140, 150], "900 K": [150, 150, 150, 150]}, "c": {"300 K": [100, 100, 100, 110], "600 K": [100, 100, 100, 110], "900 K": [100, 100, 110, 110]}}, "undoped_seebeck_coefficient_microvolt_per_K": {"300 K": 1, "600 K": 5, "900 K": 8}, "undoped_seebeck_coefficient_with_scattering_by_density_of_states_microvolt_per_K": {"300 K": -5, "600 K": -11, "900 K": -15}, "undoped_seebeck_coefficient_by_axis_microvolt_per_K": {"a": {"300 K": -12, "600 K": -16, "900 K": -15}, "b": {"300 K": 2, "600 K": 5, "900 K": 7}, "c": {"300 K": 10, "600 K": 24, "900 K": 33}}, "undoped_conductivity_over_relaxation_time_1e18_per_ohm_m_s": {"300 K": 100, "600 K": 110, "900 K": 120}, "undoped_conductivity_over_relaxation_time_by_axis_1e18_per_ohm_m_s": {"a": {"300 K": 77, "600 K": 89, "900 K": 100}, "b": {"300 K": 130, "600 K": 140, "900 K": 150}, "c": {"300 K": 100, "600 K": 100, "900 K": 100}}, "undoped_carriers_of_each_sign_per_cm3": {"300 K": 1.3e+21, "600 K": 1.5e+21, "900 K": 1.8e+21}, "fermi_level_below_the_valence_band_top_eV": {"300 K": [0.69, 0.69, 0.7, 0.75], "600 K": [0.69, 0.69, 0.69, 0.74], "900 K": [0.68, 0.68, 0.68, 0.73]}, "conductivity_mass_in_electron_masses": {"300 K": [0.61, 0.61, 0.62, 0.7], "600 K": [0.65, 0.66, 0.66, 0.74], "900 K": [0.73, 0.74, 0.74, 0.82]}, "seebeck_mass_in_electron_masses": {"300 K": [0.92, 0.93, 0.99, 1.7], "600 K": [1.2, 1.2, 1.2, 1.6], "900 K": [1.3, 1.3, 1.4, 1.6]}, "highest_power_factor_over_relaxation_time_1e10_W_per_m_K2_s": {"300 K": 2.0, "600 K": 4.0, "900 K": 5.0}, "doping_at_that_power_factor_per_cm3": {"300 K": 1e+21, "600 K": 1e+21, "900 K": 1e+21}, "seebeck_coefficient_at_that_power_factor_microvolt_per_K": {"300 K": 14, "600 K": 19, "900 K": 20}, "overlap_of_these_bands_eV": 1.05}, "structure": {"cell": {"a": 5.708, "b": 3.223, "c": 6.565}, "sites": [["Mo", "4c", 0.027, 0.25, 0.174], ["Co", "4c", 0.143, 0.25, 0.5577], ["B", "4c", 0.2732, 0.25, 0.8755]], "relaxed_in": "r²SCAN", "starting_structure": "a measured one from the Crystallography Open Database"}, "ground_state": {"method": "r²SCAN", "program": "dft", "energy_above_hull_meV_per_atom": 5, "magnetic_order": "none"}, "notes_on_the_results": {"notes": ["The bands are r²SCAN's, corrected by a fit to HSE06's own levels at 54 k-points. Near the edges the fit misses a point that is left out of it by about 20 meV, on average.", "The bands have an overlap of 1.05 eV, against an overlap of 0.63 eV in r²SCAN with spin–orbit coupling. A narrow gap or an overlap can change much with the method, and these results with it. HSE06 was made self-consistent on a thin k-mesh, which can widen a narrow gap by about 0.05 eV.", "Within 0.3 eV of their top, the valence bands have maxima at Γ (one valley).", "BoltzTraP2 interpolated the bands from 838 k-points that symmetry leaves distinct, and misses further points in and around the overlap by about 8 meV.", "If the real crystal has a gap, even HSE06 may leave it too narrow or closed, since the structure was relaxed without one, which can move the bonds that set it.", "The undoped crystal's own electrons and holes change the coefficient by 10 μV/K or more up to 10²⁰ per cm³ at 300 K, up to 10²¹ at 600 K and up to 10²¹ at 900 K, and the second set's often at heavier doping and lower temperature too. Those values hang on the overlap, and on giving electrons and holes the same relaxation time.", "The undoped values hang on the overlap, and the coefficient above all on the assumption that electrons and holes have the same relaxation time. At 300, 600 and 900 K the two sets disagree even in its sign, so the bands alone don't settle it.", "The highest power factor is sought among the dopings of 10¹⁷ to 10²¹ per cm³ that give the coefficient the carriers' own sign, and leave the Fermi level within 0.5 eV of the overlap. At 300, 600 and 900 K it is still rising at one of those limits. At 300, 600 and 900 K its coefficient is under 100 μV/K in size, so the carriers' own conduction of heat would leave a poor thermoelectric."]}, "run_times": {"this_property": ["r²SCAN+SOC single point with band energies, 15 runs (12 atoms, 450 k-points): from 17 s (bands at 8 k-points) to 36 s (bands at 91 k-points) on 16 vCPUs (AMD EPYC), summing to 7.3 min.", "Gaussian-process model of a hybrid's correction to the bands, 4 runs: 2 to 3 s each on 4 vCPUs (Intel Xeon), summing to 9 s.", "HSE06+SOC single point with band energies, 4 runs (12 atoms, 45 k-points, light settings): from 6.1 min (bands at 9 k-points) to 9.2 min (bands at 12 k-points) on 16 vCPUs (AMD EPYC), summing to 29 min.", "BoltzTraP2, band interpolation and Boltzmann transport (12 atoms, 17 bands, 838 irreducible k-points): 37 s on 4 vCPUs (Intel Xeon).", "BoltzTraP2, band interpolation and search for valleys (12 atoms, 17 bands, 838 irreducible k-points): 26 s on 4 vCPUs (Intel Xeon).", "Together these used 9.7 vCPU-hours."]}}